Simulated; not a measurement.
{"property": "migration barrier of a dopant or an impurity", "host": "SnO", "host_structure": "tetragonal", "guest": "Mn", "defect": "interstitial Mn", "charge": 2, "unpaired_electrons": 5, "choice_of_charge": "A rough first look in r²SCAN tried the charges +3, +2, +1 and 0, and set aside +3, for which it had no lowest form that held its carriers. This one was taken as the lowest of the rest over part of the gap. It needn't be the stable one at a given Fermi level.", "definition": "The highest point of the lowest path that was found on which the guest can travel without end in at least one direction, counted from the defect's lowest form (a form is a relaxed local minimum), at a fixed charge and spin. As for diffusion in equilibrium, the path needn't pass through that form, though a guest that starts there has to get out of it first. The guest may take a host atom's site while that atom stays beside it (within 3.3 Å for the lowest form, unless the path has a lower one, and about 4.7 Å on the way, or 0.3 Å more in the larger cell). It leaves out the energy to form the defect, and any trapping at others.", "method": "Plane-wave PAW DFT in our DFT code, on the host's r²SCAN lattice, with the supercell fixed and all atoms free. Forms were relaxed from many starts and joined by climbing-image elastic bands, in r²SCAN at 420 eV, in 64 sites with one mean-value k-point. The search then went on from its low forms and hops in 216 sites with one mean-value k-point. In all it took 193 relaxations and 131 bands in r²SCAN. r²SCAN's barrier is from single points on the deciding structures, at 520 eV with 2×2×2 k-points. HSE06's adds to each of those the change from r²SCAN to HSE06 in the 64-site cell, where both relaxed the forms and the bands. HSE06 had no search of its own. The number of unpaired electrons was held, and a path on which it changes could be lower. A charged cell has a uniform background, and no correction, which would nearly cancel in a barrier. There is no zero-point, thermal, spin–orbit or added dispersion term.", "known_errors": "Against measured barriers of interstitials, r²SCAN missed 13 in covalent semiconductors, mostly silicon, by 0.11 eV on average (at worst 0.75 too low); 5 of H, Li and He in TiO₂, SnO₂ and In₂O₃ by 0.42 eV on average (at worst 1.15 too low); and 10 loosely measured ones, most in nitrides, by 0.43 eV on average (at worst 1.15 too low). HSE06 did about as well. None was of a halogen or in HfO₂, ZrO₂ or Al₂O₃, and a measured barrier can include trapping or be along a harder direction. The search can miss a lower form or path. A second one, with other random starts and twice the effort, moved 3 of 97 barriers by over 0.1 eV. VASP, on the same structures, came within 0.02 eV of 18 r²SCAN barriers of closed-shell defects in hosts with a gap, on average, and 0.11 at worst.", "migration_barrier_eV": {"r2SCAN": 0.45, "HSE06": 0.51}, "r2SCAN_barrier_is_for_travel": "within the (0 0 1) plane", "directions": {"about": "These are r²SCAN's as relaxed, and those by extent count from form A. Directions and planes are in the conventional cell, and stand for their equivalents, which together may span more dimensions than one path does. All but the lowest had a lighter search, and so are upper bounds.", "r2SCAN_barriers_by_extent_of_travel_eV": {"within the (0 0 1) plane": 0.46, "in all three dimensions": 0.96}}, "path": {"about": "Structures and energies here are r²SCAN's as relaxed, before the final single points, and energies count from form A. A letter stands for all of a form's copies by symmetry, and a hop may be taken either way. Up to five of the lowest forms are listed, with those on the path. Other atoms than those named may lie well off their sites.", "forms": {"A": {"r2SCAN_energy_eV": 0.0, "is": "Mn between the sites. Nearest to the guest are 3 O at 2.04 to 2.07 Å."}, "B": {"r2SCAN_energy_eV": 0.13, "is": "Mn between the sites. Nearest to the guest are 2 O at 2.00 Å."}, "C": {"r2SCAN_energy_eV": 0.18, "is": "Mn between the sites. Nearest to the guest are 1 O at 1.94 Å."}, "D": {"r2SCAN_energy_eV": 0.26, "is": "Mn 1.0 Å from a site of Sn, with a displaced Sn atom 2.7 Å from it. Nearest to the guest are 4 O at 2.03 to 2.16 Å."}, "E": {"r2SCAN_energy_eV": 0.29, "is": "Mn between the sites, with a displaced Sn atom 2.6 Å from it. Nearest to the guest are 4 O at 2.01 to 2.05 Å."}}, "hops": [{"hop": 1, "between": ["A", "C"], "largest_moves": "Mn by 2.3 Å", "r2SCAN_energies_along_it_eV": [0.0, 0.03, 0.1, 0.16, 0.25, 0.46, 0.27, 0.18], "is_the_highest": true}, {"hop": 2, "between": ["A", "A"], "largest_moves": "Mn by 0.5 Å", "r2SCAN_energies_along_it_eV": [0.0, 0.02, 0.02, 0.02, 0.0]}], "a_sequence_of_hops_that_repeats": [1, 1, 2], "at_the_highest_saddle": "Nearest to the guest are 1 O at 1.93 Å."}, "r2SCAN_as_relaxed_by_sites_in_the_supercell_eV": {"64": 0.48, "216": 0.46, "64, for the larger cell's form and saddle": 0.46}, "structures": {"about": "The cells are the host's r²SCAN ones. The atoms are those within 4.5 Å of the guest, in Å from it, as r²SCAN relaxed them. The saddle needn't lie beside the lowest form.", "space_group": "P4/nmm (129)", "conventional_cell_ang": [[3.808, 0.0, 0.0], [0.0, 3.808, 0.0], [0.0, 0.0, 4.94]], "supercell_ang": [[-11.423, 11.423, 0.0], [-11.423, -11.423, 0.0], [11.423, 0.0, 14.819]], "lowest_form": ["Mn 0.00 0.00 0.00", "O 1.36 -0.60 -1.40", "O -0.09 1.86 -0.84", "O -1.67 -0.33 -1.18", "Sn -0.22 -0.37 2.67", "Sn 1.93 1.98 0.07", "Sn -2.32 1.65 -0.12", "Sn -0.29 -0.80 -2.80", "Sn 1.59 -2.54 -0.29", "O -0.36 -2.58 -1.62", "Sn -2.11 -2.44 -0.25", "O 3.46 1.44 -1.31", "O -0.21 1.56 3.70", "O 1.62 -0.41 3.74", "Sn -0.21 3.40 -2.33", "Sn 3.43 -0.42 -2.45", "O -2.08 -0.36 3.68", "O 1.86 3.60 -1.25", "O -0.25 -2.32 3.56", "Sn -0.23 3.44 2.54", "O -2.25 3.40 -1.36", "Sn 3.51 -0.44 2.49", "O 3.46 -2.35 -1.31", "O -4.03 1.38 -1.37"], "highest_saddle": ["Mn 0.00 0.00 0.00", "O 0.96 0.01 1.68", "Sn -0.82 0.00 -2.47", "Sn 1.13 -2.32 0.75", "Sn 1.12 2.33 0.76", "O -0.71 -2.07 1.96", "O -0.71 2.07 1.96", "O -2.46 0.00 1.83", "Sn -0.74 0.00 3.09", "Sn -2.60 -1.93 0.71", "Sn -2.60 1.93 0.71", "Sn 2.81 0.00 -2.12", "O 1.03 0.00 -3.52", "O -0.82 -1.95 -3.33", "O -0.83 1.96 -3.33", "O 2.88 -2.00 1.87", "O 2.88 2.00 1.87", "Sn 2.89 0.00 2.93", "O -2.68 0.00 -3.36", "Sn -0.85 -3.84 -2.10", "Sn -0.85 3.85 -2.10"]}, "warnings_in_any_run_including_those_set_aside": {"cutoff_below_recommended": "The cutoff of 420 eV is below the recommended 500 eV.", "changed_orbitals": "An atom's p, d or f electrons moved to other orbitals or atoms between two SCF runs.", "changed_spin": "The magnetic moment of an atom or the cell changed by 0.3 Bohr magnetons between two SCF runs.", "barrier_in_doubt": "The path is highest at an end point, so it has no barrier, to the accuracy of force_tolerance.", "neb_end_point": "The last end point is at least 0.101 eV higher than another geometry on the same side of the energy maximum, so the barrier from this end point is underestimated.", "neb_electronic_states": "The barrier may be based on energies from two different electronic states."}, "run_times": ["a first look at one charge, with several r²SCAN relaxations side by side, in our DFT code (65 atoms): 527 s on 16 vCPUs (AMD EPYC).", "a stretch of the search, which is many r²SCAN relaxations and elastic bands, in our DFT code, 5 runs (65 atoms): 1,350 to 6,378 s each on 16 vCPUs (AMD EPYC).", "r²SCAN single point, in our DFT code, 2 runs (65 atoms): 19 to 24 s each on 16 vCPUs (AMD EPYC).", "a stretch of the search, which is many r²SCAN relaxations and elastic bands, in our DFT code, 3 runs (217 atoms): 6,012 to 6,880 s each on 32 vCPUs (AMD EPYC).", "r²SCAN single point, at the higher cutoff and on the finer mesh, in our DFT code, 4 runs (217 atoms): 697 to 978 s each on 16 vCPUs (AMD EPYC).", "relaxations in r²SCAN and then in HSE06, in our DFT code, 3 runs (65 atoms): 188 to 211 s each on 16 vCPUs (AMD EPYC).", "elastic bands in r²SCAN and then in HSE06, with their ends' relaxations, in our DFT code (65 atoms): 1,001 s on 16 vCPUs (AMD EPYC).", "HSE06 single point, in our DFT code (65 atoms): 80 s on 16 vCPUs (AMD EPYC)."]}